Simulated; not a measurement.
{"formula": "MoSe2", "space_group": "P6_3/mmc", "property": "point defect", "of": {"defect": "As on Se's site"}, "method": {"name": "HSE06 supercell at one k-point, with the atoms relaxed from where r²SCAN+rVV10 left them after a search in PBEsol, and corrected for its size, with r²SCAN+rVV10's changes of energy in a larger supercell of 114 atoms", "program": "VASP 6.6.1, with our DFT code for the band gap and the permittivities, and pydefect 0.10.1 for the correction", "known_error": "Only two deep acceptors' levels were checked, which were 0.06 and 0.13 eV deeper than measured; those tests had no larger supercell and no relaxation in the hybrid."}, "notes": ["Charges from +1 to −1 were calculated, in a supercell of 54 atoms whose images lie 9.9 Å apart. There, at one mean-value k-point, away from Γ, VASP relaxed nine defect structures with PBEsol, and then, with r²SCAN+rVV10, the best at each charge that the defect held. A relaxation stops, often at its first step in the second functional, once it is predicted to gain under 4 meV more in the first or 8 meV in the second, and that gain is counted. One that runs out of steps may have up to 50 meV left. The size correction (after Kumagai and Oba) uses a static permittivity of 6.8 to 16.4 by axis.", "Only the nearest neighbours are listed, so longer bonds may be left out."], "caution": "Some of these results are doubtful; see the notes after them.", "structure": {"cell": {"a": 3.305, "c": 13.092}, "sites": [["Mo", "2c", "1/3", "2/3", 0.25], ["Se", "4f", "1/3", "2/3", 0.6234]], "relaxed_in": "r²SCAN+rVV10", "starting_structure": "a calculated one from the Materials Project"}, "values": {"host_band_gap_eV": 1.41, "stable_charges": [0, -1], "transition_levels": [{"charges": "0/-1", "above_valence_band_eV": null, "below_conduction_band_eV": null}]}, "ground_state": {"method": "r²SCAN+rVV10", "program": "our DFT code", "energy_above_hull_meV_per_atom": 0, "magnetic_order": "none"}, "notes_on_the_results": {"notes": ["VASP then relaxed the perfect cell and three of the defect's structures in HSE06, on the same lattice but without dispersion forces. The perfect cell's atoms moved by up to 0.02 Å, which gained 0.18 eV, and the defect's structures were given the same moves beforehand. The valence-band top is the perfect cell's highest level, moved by r²SCAN's step from its k-point to the true top. The gap of 1.41 eV is HSE06's by our DFT code on r²SCAN's structure, plus the 0.02 eV by which relaxing widened it at the cell's k-point.", "A carrier is widely spread in the hybrid. In so small a cell its exchange with itself and the size correction then make its level too deep, so that isn't settled. In our tests such acceptors came out 0.15 to 0.35 eV deeper than measured.", "With r²SCAN+rVV10, VASP also relaxed the states that are stable or nearly so in a larger supercell, of 114 atoms whose images lie 14.4 Å apart, and corrected them likewise. That changed their energies by +0.03 eV at +1, +0.01 eV at 0 and −0.03 eV at −1. HSE06 wasn't run in that cell, and its energies at those charges are given the same changes.", "As the Fermi level rises through the gap, the defect's charge goes from 0 to −1. (0/−1) isn't settled, and came out 0.20 eV above the valence-band top and 1.21 eV below the conduction-band bottom. No positive state was found to be stable in the gap (though the crossing (+1/0) lies only 0.04 eV inside the valence band).", "Counting from the valence-band top, the study from r²SCAN+rVV10's energies, in HSE06's gap of 1.39 eV on r²SCAN's structure, has (0/−1) shallow, about 0.083 eV from the valence-band top by a hydrogen-like model.", "At a charge of −1, it has 3 Mo at 2.54 Å, where Se had 3 Mo at 2.51 Å. At a charge of 0, with one unpaired electron and 60% of the atoms' spin on six Mo and one As, it has 3 Mo at 2.52 Å, where Se had 3 Mo at 2.51 Å.", "The defect's own relaxation in HSE06 gained 0.00 eV at +1, 0.00 eV at 0 and 0.00 eV at −1. At a charge of 0 a carrier has a wide orbital, which in so small a cell gains up to 0.12 eV too much by exchange with itself, so it may be bound that much less.", "The following capture's numbers are only for information, and aren't settled, since its level isn't. At a charge of 0 the defect can capture an electron from the conduction-band bottom, which frees 1.21 eV. The atoms then move, by 1.7 amu^½ Å in mass-weighted distance, and give 0.03 eV to phonons, so the emission peaks at 1.18 eV. They relax too little within the cell for the phonons' energy to be told from noise, but by a classical estimate the band is 0.09 eV wide at half its height at 300 K. As it came, that energy is 30 meV, for a Huang–Rhys factor of 1.0, which is only for information. The two states' parabolas cross 12.1 eV up, which is the classical barrier to capture without light. Any error in HSE06's gap passes into these energies.", "The remaining notes are on the crystal's structure and ground state.", "At its size, the gap in r²SCAN+rVV10 is typically 20 to 40% too narrow, by our tests, and can be under half the real one."]}, "run_times": {"this_property": ["Our DFT code, r²SCAN single point, 2 runs (6 atoms): 9 s (98 k-points) and 13 s (363 k-points) on 4 vCPUs (Intel Xeon).", "Our DFT code, r²SCAN single point with band energies, 3 runs (6 atoms): from 6 s (243 k-points, bands at 4 k-points) to 12 s (98 k-points, bands at 18 k-points) on 4 vCPUs, summing to 26 s.", "Our DFT code, HSE06 single point with band energies (6 atoms, 128 k-points, bands at 3 k-points): 28 s on 16 vCPUs (AMD EPYC).", "Our DFT code, r²SCAN DFPT Γ-point phonons, permittivity and Born charges with their ground state (6 atoms, 300 k-points, 300-point k-mesh for the density and further k-points of its own for the field's response): 25 s on 16 vCPUs (AMD EPYC).", "pydefect, finite-size charge corrections, 15 runs: 2 to 4 s each on 4 vCPUs, summing to 33 s.", "Its runs, timed or not, include those on the perfect crystal, and the semilocal search for the defect's structures."]}}